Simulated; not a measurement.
{"formula": "Fe2Co8Rh", "space_group": "C2/m", "property": "electric field gradients and quadrupole couplings", "method": {"name": "r²SCAN", "program": "dft", "known_error": "In our tests on 74 crystals, none a known magnet or with a U, 83 quadrupole couplings lay typically 10% from the measured ones, but small ones can be far off, and in four salts with nearly degenerate d orbitals Fe's Mössbauer splittings were mostly 1.6 to 3 times too large."}, "notes": ["The gradients are for atoms at rest. Vzz is the tensor's principal value of largest size. A coupling is the size of eQVzz/h, for the isotope's tabulated quadrupole moment Q (Stone, IAEA, INDC(NDS)-0833, 2021). A site's number counts its element's sites in the structure's order.", "The gradients are those of the magnetic state, whose order, uneven filling of the orbitals or slight distortion can give a site a gradient or an asymmetry that the structure's symmetry forbids. Where it makes a site's atoms differ, the largest is given. An NQR line leaves out the hyperfine field of that order, which would split it.", "The remaining notes are on the crystal's structure and ground state.", "r²SCAN puts the magnetic metals Cr, Fe and Co too low in energy beside many of their compounds, so one that has been made can seem unstable, most of all where that element is among its competing phases.", "r²SCAN can give a metal moments that are too large, or that the real one lacks, and can choose the wrong order."], "caution": "Some of these results are doubtful; see the notes after them.", "values": {"sites": {"Fe": {"Vzz_1e21_V_per_m2": 1.0, "asymmetry": 0.42}, "Co1": {"Vzz_1e21_V_per_m2": -1.11, "asymmetry": 0.15, "Vzz_axis": "at 74° to its shortest bond (to Co)", "isotope": "59Co", "quadrupole_coupling_size_MHz": 11.3, "highest_NQR_line_MHz": 2.41}, "Co2": {"Vzz_1e21_V_per_m2": -2.23, "asymmetry": 0.69, "Vzz_axis": "at 33° to its shortest bond (to Fe)", "isotope": "59Co", "quadrupole_coupling_size_MHz": 22.7, "highest_NQR_line_MHz": 4.62}, "Co3": {"Vzz_1e21_V_per_m2": -1.6, "asymmetry": 0.0, "Vzz_axis": "along a", "isotope": "59Co", "quadrupole_coupling_size_MHz": 16.2, "highest_NQR_line_MHz": 3.47}, "Co4": {"Vzz_1e21_V_per_m2": 0.7, "asymmetry": 0.08, "Vzz_axis": "at 75° to its shortest bond (to Co)", "isotope": "59Co", "quadrupole_coupling_size_MHz": 7.12, "highest_NQR_line_MHz": 1.52}, "Rh": {"Vzz_1e21_V_per_m2": -1.37, "asymmetry": 0.69}}}, "structure": {"cell": {"a": 16.439, "b": 2.548, "c": 6.184, "beta": 104.42}, "sites": [["Fe", "4i", 0.2756, 0, 0.192], ["Co", "4i", 0.0896, 0, 0.7198], ["Co", "4i", 0.1808, 0, 0.4447], ["Co", "4i", 0.3606, 0, 0.9117], ["Co", "4i", 0.4526, 0, 0.6305], ["Rh", "2a", 0, 0, 0]], "relaxed_in": "r²SCAN", "starting_structure": "a calculated one from the Alexandria database"}, "ground_state": {"method": "r²SCAN", "program": "dft", "energy_above_hull_meV_per_atom": 99, "magnetic_order": "ferromagnetic"}, "notes_on_the_results": {"notes": ["By Löwdin's projections, Co1's d orbitals hold 7.75 electrons, and dxy + dx²−y² − (dxz + dyz)/2 − dz² is −0.05, with z along the axis of Vzz; Co2's d orbitals hold 7.78 electrons, and dxy + dx²−y² − (dxz + dyz)/2 − dz² is −0.07, with z along the axis of Vzz; Co3's d orbitals hold 7.74 electrons, and dxy + dx²−y² − (dxz + dyz)/2 − dz² is −0.03, with z along the axis of Vzz. These counts move charge from anions to cations, so they compare only between sites with like neighbours, and to about 0.03 electron. A positive imbalance makes Vzz more positive, but uneven p orbitals, which aren't counted, often outweigh it.", "At Fe and Rh, a coarser mesh of k-points may change the gradient by up to a quarter, or by 0.04 × 10²¹ V/m² where it is small.", "The remaining notes are on the crystal's structure and ground state.", "The ground state leaves out spin–orbit coupling, which is strong on Rh, and can change or remove the moments, and with them the order and any gap."]}, "run_times": {"this_property": ["r²SCAN single point with electric field gradients, 2 runs (11 atoms, spin-polarised): 73 s (784 k-points) and 2.9 min (1,620 k-points) on 16 vCPUs (AMD EPYC).", "r²SCAN single point (11 atoms, 784 k-points, spin-polarised): 65 s on 16 vCPUs (AMD EPYC).", "Together these used 83 vCPU-minutes."]}}